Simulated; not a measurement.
{"formula": "AgCu2SiF8", "space_group": "P-1", "property": "electric field gradients and quadrupole couplings", "method": {"name": "r²SCAN+U (U = 3 eV on Cu)", "program": "dft", "known_error": "In our tests on 74 crystals, none a known magnet or with a U, 83 quadrupole couplings lay typically 10% from the measured ones, but small ones can be far off, and in four salts with nearly degenerate d orbitals Fe's Mössbauer splittings were mostly 1.6 to 3 times too large."}, "notes": ["The gradients are for atoms at rest. Vzz is the tensor's principal value of largest size. A coupling is the size of eQVzz/h, for the isotope's tabulated quadrupole moment Q (Stone, IAEA, INDC(NDS)-0833, 2021). A site's number counts its element's sites in the structure's order.", "The gradients are those of the magnetic state, whose order, uneven filling of the orbitals or slight distortion can give a site a gradient or an asymmetry that the structure's symmetry forbids. Where it makes a site's atoms differ, the largest is given. An NQR line leaves out the hyperfine field of that order, which would split it.", "The remaining notes are on the crystal's structure and ground state.", "In our tests on five chlorides and bromides, the gap in r²SCAN with a U was up to 1.5 eV too narrow. We have tested no fluoride, whose gap may be several eV too narrow.", "r²SCAN+U can choose the wrong magnetic order, or give one to a crystal that really has none.", "Where Cu is beyond divalent, the gap and the moments can be false: r²SCAN with a U gave both to LaCuO₃, whose films are paramagnetic metals (Wang et al., arXiv:2504.07369, 2025)."], "caution": "Some of these results are doubtful; see the notes after them.", "values": {"sites": {"Ag": {"Vzz_1e21_V_per_m2": 10.4, "asymmetry": 0.92}, "Cu": {"Vzz_1e21_V_per_m2": 8.18, "asymmetry": 0.74, "Vzz_axis": "at 13° to its shortest bond (to F)", "isotope": "63Cu", "quadrupole_coupling_size_MHz": 43.5, "highest_NQR_line_MHz": 23.7}, "Si": {"Vzz_1e21_V_per_m2": -0.45, "asymmetry": 0.11}, "F1": {"Vzz_1e21_V_per_m2": 12.8, "asymmetry": 0.26}, "F2": {"Vzz_1e21_V_per_m2": 14.0, "asymmetry": 0.03}, "F3": {"Vzz_1e21_V_per_m2": 12.9, "asymmetry": 0.51}, "F4": {"Vzz_1e21_V_per_m2": -8.22, "asymmetry": 0.6}}}, "structure": {"cell": {"a": 4.543, "b": 4.838, "c": 7.018, "alpha": 77.95, "beta": 81.84, "gamma": 82.25}, "sites": [["Ag", "1a", 0, 0, 0], ["Cu", "2i", 0.4165, 0.4803, 0.2262], ["Si", "1b", 0, 0, 0.5], ["F", "2i", 0.1794, 0.8096, 0.6882], ["F", "2i", 0.2477, 0.8479, 0.3375], ["F", "2i", 0.2205, 0.2649, 0.475], ["F", "2i", 0.3484, 0.3034, 0.997]], "relaxed_in": "r²SCAN+U (U = 3 eV on Cu)", "starting_structure": "a calculated one from the Alexandria database"}, "ground_state": {"method": "r²SCAN+U", "program": "dft", "energy_above_hull_meV_per_atom": 94, "magnetic_order": "ferromagnetic", "kind_of_order_is_decided_in_this_method": false}, "notes_on_the_results": {"notes": ["By Löwdin's projections, Cu's d orbitals hold 9.54 electrons, and dxy + dx²−y² − (dxz + dyz)/2 − dz² is +0.34, with z along the axis of Vzz. These counts move charge from anions to cations, so they compare only between sites with like neighbours, and to about 0.03 electron. A positive imbalance makes Vzz more positive, but uneven p orbitals, which aren't counted, often outweigh it.", "Where the asymmetry is near 1, Vzz's sign and axis say little.", "The remaining notes are on the crystal's structure and ground state.", "The magnetic order is undecided, since the lowest states are too close to rank with confidence.", "The electrons with a U may settle in several states, and this is the lowest that a search found in this cell."]}, "run_times": {"this_property": ["r²SCAN+U single point with electric field gradients, 2 runs (12 atoms, spin-polarised): 78 s (640 k-points) and 2.9 min (1,365 k-points) on 16 vCPUs (AMD EPYC).", "r²SCAN+U single point (12 atoms, 720 k-points, spin-polarised): 2.3 min on 16 vCPUs (AMD EPYC).", "Together these used 1.7 vCPU-hours."]}}